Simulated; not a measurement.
{"formula": "BiRh3Te5", "space_group": "P2/m", "property": "electric field gradients and quadrupole couplings", "method": {"name": "r²SCAN", "program": "dft", "known_error": "In our tests on 74 crystals, 83 quadrupole couplings of various elements lay typically 10% from the measured ones, and within 25% four times in five, though small ones can be far off."}, "notes": ["The gradients are for atoms at rest. Vzz is the tensor's principal value of largest size. A coupling is the size of eQVzz/h, for the isotope's tabulated quadrupole moment Q (Stone, IAEA, INDC(NDS)-0833, 2021, and for Bi arXiv:2503.19488). A site's number counts its element's sites in the structure's order. The gradients are calculated with harder PAW data than usual, which can change the gradients at elements other than Bi by about a tenth.", "Spin–orbit coupling is left out, which can move the gradients at and beside Bi and Te. In our tests it moved some heavy elements' by next to nothing, and Bi's in Bi₂Se₃ by over half."], "caution": "Some of these results are doubtful; see the notes after them.", "structure": {"cell": {"a": 5.473, "b": 4.101, "c": 19.47, "beta": 91.26}, "sites": [["Bi", "2m", 0.2274, 0, 0.2115], ["Rh", "1a", 0, 0, 0], ["Rh", "1h", 0.5, 0.5, 0.5], ["Rh", "2m", 0.008, 0, 0.6644], ["Rh", "2n", 0.49, 0.5, 0.8354], ["Te", "2m", 0.2147, 0, 0.8786], ["Te", "2m", 0.224, 0, 0.5435], ["Te", "2n", 0.2751, 0.5, 0.3768], ["Te", "2n", 0.2797, 0.5, 0.7118], ["Te", "2n", 0.2805, 0.5, 0.0446]], "relaxed_in": "r²SCAN", "starting_structure": "a guess, made by putting other elements into another crystal's structure, and relaxing or resizing it with learned potentials"}, "values": {"sites": {"Bi": {"Vzz_1e21_V_per_m2": 62.6, "asymmetry": 0.28, "Vzz_axis": "towards a neighbouring Te", "isotope": "209Bi", "quadrupole_coupling_size_MHz": 639, "highest_NQR_line_MHz": 106}, "Rh1": {"Vzz_1e21_V_per_m2": 3.1, "asymmetry": 0.59}, "Rh2": {"Vzz_1e21_V_per_m2": 4.88, "asymmetry": 0.51}, "Rh3": {"Vzz_1e21_V_per_m2": 3.66, "asymmetry": 0.59}, "Rh4": {"Vzz_1e21_V_per_m2": -4.67, "asymmetry": 0.9}, "Te1": {"Vzz_1e21_V_per_m2": -14.5, "asymmetry": 0.2}, "Te2": {"Vzz_1e21_V_per_m2": 28.8, "asymmetry": 0.43}, "Te3": {"Vzz_1e21_V_per_m2": 23.5, "asymmetry": 0.79}, "Te4": {"Vzz_1e21_V_per_m2": 25.6, "asymmetry": 0.41}, "Te5": {"Vzz_1e21_V_per_m2": 27.3, "asymmetry": 0.38}}}, "ground_state": {"method": "r²SCAN", "program": "dft", "energy_above_hull_meV_per_atom": 21, "magnetic_order": "none"}, "notes_on_the_results": {"notes": ["By Löwdin's projections, Bi's p orbital along the axis of Vzz holds 0.85 electrons, and the two across it 1.11 each on average. These counts move charge from anions to cations, so they compare only between sites with like neighbours, and to about 0.03 electron. In our tests such counts followed large changes of a gradient, but not always those of about 10%.", "At Rh1, Rh2, Rh3, Rh4, Te1, Te2, Te3, Te4 and Te5, a coarser mesh of k-points may change the gradient by up to a quarter, or by 0.04 × 10²¹ V/m² where it is small.", "Where the asymmetry is near 1, Vzz's sign and axis say little."]}, "run_times": {"this_property": ["r²SCAN single point with electric field gradients, 2 runs (18 atoms, 800 eV cutoff): 2.4 min (224 k-points) and 4.0 min (432 k-points) on 16 vCPUs (Intel Xeon).", "r²SCAN single point (18 atoms, 224 k-points): 48 s on 16 vCPUs (Intel Xeon).", "Together these used 1.9 vCPU-hours."]}}